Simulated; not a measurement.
{"formula": "KCN", "space_group": "Cc", "property": "refractive index and optical absorption", "method": {"name": "r²SCAN by independent particles, moved to HSE06's gap, without excitons, local fields, phonons or spin–orbit coupling", "program": "dft", "known_error": "In our tests on 54 crystals with direct gaps over 1.2 eV, it missed the refractive index measured below the gap by 3% on average, while Abbe numbers were about a quarter too high, and absorption near the edge was often only half the measured."}, "notes": ["The onsets share the error of HSE06's gap. In our tests on 19 crystals other than halides to which it gave over 6 eV, HSE06 missed the measured gap, mostly an edge of absorption, by 0.65 eV on average, and was usually too narrow.", "Coordinates of k are in the reciprocal axes of the conventional cell.", "The remaining notes are on the crystal's structure and ground state.", "The gap in r²SCAN is typically 20 to 30% too narrow, by our tests."], "structure": {"cell": {"a": 7.413, "b": 4.648, "c": 8.294, "beta": 108.94}, "sites": [["K", "4a", 0, 0.1926, 0], ["C", "4a", 0.2288, 0.3247, 0.7086], ["N", "4a", 0.2666, 0.146, 0.8134]], "relaxed_in": "r²SCAN", "starting_structure": "a calculated one from the Materials Project"}, "values": {"refractive_index_at_long_wavelengths": 1.47, "electronic_permittivity": 2.15, "refractive_index_at_589_nm": 1.48, "refractive_index_at_589_nm_by_polarisation": {"along a": 1.42, "perpendicular to the ab plane": 1.51, "along b": 1.51}, "birefringence_at_long_wavelengths": 0.086, "birefringence_at_589_nm": 0.09, "abbe_number": 55, "onset_of_direct_absorption_at_1_per_μm_eV": 7.07, "onset_above_band_gap_eV": 0.27, "onset_of_direct_absorption_at_10_per_μm_eV": 7.74, "direct_absorption_at_589_nm_per_μm": 0, "efficiency_of_an_ideal_solar_cell_0.5_μm_thick_by_direct_absorption_percent": 0.0}, "measured": ["Measured on KCN (cubic, Fm-3m): refractive index 1.41 (at 589 nm).", "Measured on KCN (Fm-3m): refractive index 1.41 (single crystal, at 589 nm, 298 K)."], "ground_state": {"method": "r²SCAN", "program": "dft", "energy_above_hull_meV_per_atom": 123, "magnetic_order": "none"}, "notes_on_the_results": {"notes": ["Every transition is moved up by 1.19 eV, which makes the least direct gap 6.90 eV, as in HSE06. The band gap in HSE06 is 6.80 eV, and without phonons nothing is absorbed between the two.", "The transition across r²SCAN's least direct gap, at the zone-boundary point k = (1, 0, 0), is weak: its Kane energy 2|p|²/m is 0.13 eV, as a mean over polarisations. The first transition at that point whose mean Kane energy is 1 eV or more lies 1.17 eV higher.", "Some polarisation reaches 1 per μm at 6.99 eV, and at 7.48 eV all of them do, a spread of 0.49 eV. The first polarisation lies along b and the last at 32° from c, 90° apart.", "Up to 14 eV, the mean ε₂, smoothed by 0.1 eV, has peaks of 3.8 at 9.6 eV and 3.0 at 11.8 eV."]}, "run_times": {"this_property": ["HSE06 single point with band energies (6 atoms, 42 k-points, bands at 5 k-points): 13 s on 16 vCPUs (AMD EPYC).", "r²SCAN single point with independent-particle optics (6 atoms, 144 k-points, 46 bands, k·p interpolation between the k-points): 27 s on 4 vCPUs (AMD EPYC).", "r²SCAN single point with independent-particle optics (6 atoms, 144 k-points, 1 k-point for the optics, 17 empty bands): 10 s on 4 vCPUs (AMD EPYC).", "Together these used 5.9 vCPU-minutes."]}}